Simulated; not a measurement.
{"formula": "PtAg3", "space_group": "Pm-3m", "property": "surface energy and work function", "of": {"face": "(1 1 0)", "termination": "half a plane of PtAg, with 2 Ag at 1.43 Å beneath it as cut"}, "method": {"name": "r²SCAN on a slab", "program": "dft", "known_error": "In our r²SCAN tests, work functions were 0.2 eV too low on average and up to 0.7 (37 faces of 16 crystals), and five elements' mean surface energies within 21% of measurement; compounds' are untested."}, "notes": ["The surface stress is rough: in our test on one face of a metal, it went from 0.8 to 1.9 N/m with the mesh and the thickness.", "The cut leaves half of one plane on each side, and a face that ends in a whole plane can have very different values.", "The cut breaks 25.8 Ag–Ag (2.86 Å) and 25.8 Pt–Ag (2.86 Å) bonds per nm², for the two new faces together.", "The slab is bare and stoichiometric. A learned potential (PET-OMat) chose its cut and starting positions, from which r²SCAN relaxed it. A reconstruction may have been missed, and no other thickness was tried.", "The values leave out spin–orbit coupling."], "caution": "The crystal's structure or ground state is in some doubt; see the notes after the results.", "values": {"surface_energy_J_per_m2": 1.26, "work_function_eV": 4.6, "tensile_surface_stress_averaged_over_directions_N_per_m": 1.5, "outer_atoms_move_out_from_slab_middle_A": {"Pt": -0.27, "Ag": -0.12}}, "structure": {"cell": {"a": 4.051}, "sites": [["Pt", "1a", 0, 0, 0], ["Ag", "3c", 0, 0.5, 0.5]], "relaxed_in": "r²SCAN", "starting_structure": "a calculated one from the Materials Project", "slab": {"atoms": 40, "thickness_A": 14.3, "surface_cell": {"a": 5.73, "b": 8.1, "gamma": 90.0}}}, "ground_state": {"method": "r²SCAN", "program": "dft", "energy_above_hull_meV_per_atom": 27, "magnetic_order": "none"}, "notes_on_the_results": {"notes": ["Another cut of this face gives 1.31 J/m², as the mean of its two sides.", "The remaining notes are on the crystal's structure and ground state.", "Learned potentials relaxed some other structures of this formula and put them higher, and DFT didn't calculate them, so one may still be lower."]}, "run_times": {"this_property": ["The learned potential PET-OMat, first guess at the structure, which DFT may not use (4 atoms): 8 s on 4 vCPUs (Intel Xeon).", "The learned potential PET-OMat, screening and relaxations of candidate slabs, 3 runs (at most 112 atoms): from 20 s (1 face) to 56 s (8 faces) on 16 vCPUs (Intel Xeon), summing to 1.7 min.", "r²SCAN relaxation in a fixed cell, 4 runs (cell with vacuum): from 54 s (16 atoms, 81 k-points, 3 steps) to 3.4 min (20 atoms, 63 k-points, 4 steps) on 16 vCPUs (AMD EPYC), summing to 8.0 min.", "r²SCAN single point, 3 runs (cell with vacuum): from 23 s (28 atoms, 100 k-points) to 2.0 min (40 atoms, 70 k-points) on 16 vCPUs (AMD EPYC), summing to 3.9 min.", "r²SCAN single point, 5 runs: from 14 s (4 atoms, 3,136 k-points) to 82 s (8 atoms, 1,610 k-points) on 4 vCPUs (AMD EPYC), summing to 3.9 min.", "Together these used 3.9 vCPU-hours.", "These runs were for 4 cuts of its faces together."]}}